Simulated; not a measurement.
{"formula": "Sr(N3)2", "space_group": "Fddd", "property": "relaxed structure and ground state", "method": {"name": "r²SCAN+D4", "program": "dft", "in_general": "The crystal is relaxed with density functional theory in a plane-wave PAW code, using r²SCAN+D4, with spin. That is r²SCAN, a meta-GGA functional, with the D4 correction for dispersion forces. DFT starts from a learned potential's guess (PET-MAD or PET-OMat) where that lies near the starting structure, and from the starting structure too where the guess goes far. A few collinear magnetic orders are tried wherever a moment survives, and the relaxation keeps the starting symmetry unless such an order lowers it. All this is at 0 K, for perfectly ordered crystals, without zero-point energy, spin–orbit coupling or a Hubbard U. D4 adds an attraction between pairs of atoms, whose strength goes by their elements, their numbers of neighbours and their estimated charges, and a term for triples. For many elements the pairs' strength can change abruptly with the number of neighbours, which put steps of up to 40 meV per atom in the energies of their measured crystals as we scaled the cells. Such steps turned up with Be, Na, Mg, K, Ca, Cr, Mn, Fe, Co, Ni, Rb, Sr, Tc, Ru, Pd, In, Sn, Cs, Ba, Eu, Re, Os, Tl and Pb, though seldom with some of them. Smaller ones, of up to about 7 meV per atom, also turned up with some of the other elements, most often Mo and W.", "caveats": ["r²SCAN makes azides too stable beside N₂. In our tests without dispersion, 11 metal azides all came out below their measured formation enthalpies (Gray and Waddington, 1956, Proc. R. Soc. Lond. A 235, 106), by 0.5 to 1.1 eV for each N₃ group. So an azide can seem stable though the real one would release energy by giving off N₂."]}, "notes": ["r²SCAN makes azides too stable beside N₂. In our tests without dispersion, 11 metal azides all came out below their measured formation enthalpies (Gray and Waddington, 1956, Proc. R. Soc. Lond. A 235, 106), by 0.5 to 1.1 eV for each N₃ group. So an azide can seem stable though the real one would release energy by giving off N₂.", "The dispersion term of r²SCAN+D4 can change abruptly with an atom's number of neighbours. As we scaled measured crystals' cells, this put steps of up to 14 meV per atom in the energies of some with Sr. We didn't check this crystal or its elements' references for such a step. One could make its cell and energy wrong."], "values": {"volume_Å3_per_atom": 14.94, "density_g_per_cm3": 2.73, "formation_energy_eV_per_atom": -0.274, "band_gap_eV": 4.12, "least_direct_gap_eV": 4.16, "magnetic_order": "none"}, "structure": {"origin_choice": 2, "cell": {"a": 6.12, "b": 11.584, "c": 11.802}, "sites": [["Sr", "8a", 0.125, 0.125, 0.125], ["N", "16g", 0.125, 0.125, 0.4999], ["N", "32h", 0.02, 0.3091, 0.9988]], "relaxed_in": "r²SCAN+D4", "starting_structure": "a measured one from the Crystallography Open Database", "before_relaxation": {"space_group": "Fddd", "origin_choice": 2, "cell": {"a": 6.12, "b": 11.546, "c": 11.826}, "sites": [["Sr", "8a", 0.125, 0.125, 0.125], ["N", "16g", 0.125, 0.125, 0.4996], ["N", "32h", 0.0222, 0.3099, 0.9991]]}}, "measured": ["Measured at an unlisted temperature: a = 6.120 Å, b = 11.546 Å and c = 11.826 Å (Reckeweg and Simon, Zeitschrift für Naturforschung B 58, 1097, 2003; COD 7222771). The relaxed volume is 0.1% larger. In the measured cell, the relaxed fractional coordinates put every atom within 0.02 Å of its measured place."], "notes_on_the_results": {"notes": ["Relaxed Sr(N₃)₂: space group Fddd, 14 atoms in the primitive cell, 14.94 Å³ per atom, 2.73 g/cm³", "Neighbours: Sr has 8 N (4 at 2.68 and 4 at 2.73 Å) [SrN₈ square antiprism; 4 more N at 3.40 Å]. N1 has 2 N at 1.17 Å (178° apart). N2 has 1 N at 1.17 Å and 2 Sr at 2.68 and 2.73 Å.", "Formation energy: −0.274 eV per atom, from fcc Sr (space group Fm-3m, ferromagnetic in r²SCAN+D4, unlike the real metal; the moments lower it by about 8 meV per atom) and N₂ molecules.", "Magnetism: no moments survive from a start with parallel spins.", "Band gap (r²SCAN+D4): 4.12 eV, indirect, from the zone-boundary point k = (0.5, 0.5, 0.5) to Γ. The least direct gap is 4.16 eV, at Γ. Here k is in the reciprocal axes of the conventional cell."]}, "run_times": {"this_calculation": ["r²SCAN+D4 single point, 2 runs (14 atoms): 8 s (45 k-points, spin-polarised) and 20 s (6×6×6 k-mesh) on 4 vCPUs (AMD EPYC).", "r²SCAN+D4 relaxation (14 atoms, 45 k-points, 7 steps): 8 s on 4 vCPUs (AMD EPYC).", "r²SCAN+D4 single point with band energies, 2 runs (14 atoms, 45 k-points): 11 s (bands at 11 k-points) and 24 s (bands at 57 k-points) on 4 vCPUs (AMD EPYC).", "Together these used 4.7 vCPU-minutes."]}}